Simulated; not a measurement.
{"formula": "Pu2Ir3Al", "space_group": "R-3m", "property": "magnetic ground state among collinear orders", "method": {"name": "r²SCAN", "program": "dft", "known_error": "On compounds of Ce, Yb and the actinides in our tests, it told rightly whether a magnet has a net moment or is an antiferromagnet in 29 of 41, and gave moments to 30 of 43 that have no magnetic order."}, "notes": ["The moments are spins alone, and a site's is that within a sphere whose radius is about 0.4 of its atom's shortest bond.", "The values with spin–orbit coupling rest on a further run, with no atom moved and the spins started along c. All the others leave it out. A small change in an actinide's spin doesn't show that the coupling matters little.", "A partly filled 5f shell has several states in r²SCAN, and a calculation can end in one that is up to 0.1 eV per atom above the lowest, with another gap and another ranking of the magnetic orders. In our tests, r²SCAN's volumes for metals with moments on plutonium ran from 6% too small to 10% too large.", "The moments on plutonium are the spins alone, without the orbital moment, which opposes the spin and is usually as large or larger. The real moments on plutonium, and their order, may be quite different, and in many such metals they vanish. With five 5f electrons plutonium's real moment is about 1 μB at most, and with six it is zero, so a larger spin here doesn't mean a larger real moment.", "The fillings of the 5f orbitals in these states weren't compared, so some of the difference between them may not be a coupling of the spins.", "DFT can miss strong correlation in the 5f bands of plutonium, so the real states at the Fermi level may be quite different.", "r²SCAN can give a metal moments that are too large, or that the real one lacks, and can choose the wrong order."], "caution": "Some of these results are doubtful; see the notes after them.", "values": {"magnetic_order": "antiferromagnetic", "kind_of_order_is_decided_in_this_method": true, "net_moment_μB_per_formula_unit": 0.0, "site_moments_μB": {"Pu": [4.48, -4.48], "Ir": [0.1, -0.1, 0.0]}, "with_spin_orbit": {"sizes_of_spin_moments_μB": {"Pu": 4.2}}, "without_it_on_the_same_k_points": {"sizes_of_spin_moments_μB": {"Pu": 4.48}}, "list_of_orders_from_another_structure_or_filling": [{"order": "the ground state's order (spins opposed in all of the Pu–Pu pairs at 2.91 Å, 1/3 at 3.40 Å and 1/3 at 5.94 Å)", "energy_meV_per_magnetic_atom": -82}, {"order": "spins opposed in none of the Pu–Pu pairs at 2.91 Å, 2/3 at 3.40 Å and 2/3 at 5.94 Å", "energy_meV_per_magnetic_atom": -79}, {"order": "spins opposed in all of the Pu–Pu pairs at 2.91 Å, 2/3 at 3.40 Å and 1/3 at 5.94 Å", "energy_meV_per_magnetic_atom": -77}, {"order": "spins opposed in all of the Pu–Pu pairs at 2.91 Å, 2/3 at 3.40 Å and 2/3 at 5.94 Å", "energy_meV_per_magnetic_atom": -76}, {"order": "parallel spins", "energy_meV_per_magnetic_atom": 0}]}, "structure": {"cell": {"a": 5.623, "c": 11.708}, "sites": [["Pu", "6c", 0, 0, 0.3786], ["Ir", "9d", 0.5, 0, 0.5], ["Al", "3a", 0, 0, 0]], "relaxed_in": "r²SCAN", "starting_structure": "a guess, made by putting other elements into another crystal's structure, and relaxing or resizing it with learned potentials"}, "ground_state": {"method": "r²SCAN", "program": "dft", "energy_above_hull_meV_per_atom": 0}, "notes_on_the_results": {"notes": ["By their coarse meshes of k-points, the list's energies can be several meV off.", "The runs in the list of orders had another structure, spin state or filling of the orbitals than the ground state, so their energies don't measure the coupling of its spins.", "Spins are opposed in all of the Pu–Pu pairs at 2.84 Å and in 1/3 at 3.41 Å. The spins form (012) layers 1.9 Å apart, two up and two down.", "This is the lowest state found from ten collinear starts. The list's distances and energies, per Pu, are from rougher runs with fewer k-points, on the structure to which parallel spins first relaxed. With the two compared states relaxed and with the full k-points, this state lies 39 meV per Pu below parallel spins. The list leaves out further states, from −31 up.", "Parallel spins gain 57 meV per Pu by a distortion that changes the crystal's symmetry, to which an opposed order led, and the comparison allows for that. Much of that gain may come from another filling of the f orbitals, and not from the atoms' moves.", "In its magnetic order, a distortion strains the crystal by up to 1.0% and shifts atoms by up to 0.03 Å, which is averaged out in the structure that is given."]}}